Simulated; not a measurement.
{"formula": "BaSr3Cu2", "space_group": "C2/m", "property": "magnetic moments under pressure", "method": {"name": "r²SCAN+rVV10, from cells of slightly less and more volume with the shape and atoms relaxed, at 0 K", "program": "dft", "known_error": "In our tests of r²SCAN on three strongly magnetic metals, the net moment's fall with pressure was within 12% of the measured one in two of them, but three times too small in YFe₂, and in 29 crystals whose d ln m/d ln V was 1 or more, another meta-GGA found no magnetic order in half, and typically differed by a factor of two in the rest."}, "notes": ["Its molecules, chains or layers are only weakly bound to one another, so the modulus, and any slope per GPa, is rough.", "The remaining notes are on the crystal's structure and ground state.", "r²SCAN+rVV10 can give a metal moments that are too large, or that the real one lacks, and can choose the wrong order."], "caution": "The crystal's structure or ground state is in some doubt; see the notes after the results.", "structure": {"cell": {"a": 19.056, "b": 4.367, "c": 13.997, "beta": 125.8}, "sites": [["Ba", "4i", 0.1581, 0, 0.2546], ["Sr", "4i", 0.1566, 0, 0.7598], ["Sr", "4i", 0.4112, 0, 0.0569], ["Sr", "4i", 0.413, 0, 0.5526], ["Cu", "4i", 0.2388, 0, 0.03], ["Cu", "4i", 0.238, 0, 0.5288]], "relaxed_in": "r²SCAN+rVV10", "starting_structure": "a calculated one from the Alexandria database"}, "values": {"log_moment_slope_with_log_volume": -0.38, "hydrostatic_bulk_modulus_GPa": 14.5}, "ground_state": {"method": "r²SCAN+rVV10", "program": "dft", "energy_above_hull_meV_per_atom": 25, "magnetic_order": "ferromagnetic", "kind_of_order_is_decided_in_this_method": false}, "notes_on_the_results": {"notes": ["With 2% less and more volume (steps of 0.02 in ln V), and the shape and atoms relaxed, in the same magnetic order, the pressure changes by +0.30 and −0.28 GPa, which is a bulk modulus of 14.5 GPa. Each 1% of volume changes a by 0.46%, b by 0.16% and c by 0.56%, and the angles too.", "The integral of the spin density's size, which is 0.24 μB per atom, changes by +0.68% when squeezed and by −0.85% when stretched, so d ln m/d ln V is −0.38. The net moment changes by −0.007 and +0.005 μB per formula unit.", "The remaining notes are on the crystal's structure and ground state.", "The magnetic order is undecided, since no order with opposed spins was tried."]}, "run_times": {"this_property": ["r²SCAN+rVV10 relaxation in a fixed cell, 7 runs (12 atoms, 216 k-points, spin-polarised): from 2.5 min (2 steps) to 5.8 min (4 steps) on 16 vCPUs (Intel Xeon), summing to 29 min."]}}